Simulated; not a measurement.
{"formula": "Mg3InGaO6", "space_group": "R3m", "property": "second-order optical susceptibility", "method": {"name": "r²SCAN perturbation theory to third order, for the electrons at low frequency with the ions held", "program": "The DFT code, with our own scripts for the figures over directions", "known_error": "In our tests on 17 crystals with gaps over 1.5 eV in r²SCAN, a main entry was typically 15% from the one measured with infrared light and at worst 3 times it, in NaNO₂, and small entries were far rougher."}, "notes": ["The response has local fields but no excitons, and keeps r²SCAN's own gap, which is about 2.8 eV on its k-mesh, though a mesh can miss the band edges.", "d is half of χ⁽²⁾, in Voigt's notation with x along a and z along c. Symmetry, and Kleinman's at low frequency, gives the entries that aren't listed, and all change sign in the inverted crystal.", "A powder's d is Kurtz and Perry's root mean square over orientations, which ignores phase matching. The largest d is a size, without its sign.", "Miller's ratio is the powder's d over the cube of the mean linear susceptibility.", "The remaining notes are on the crystal's structure and ground state.", "The gap in r²SCAN is typically 20 to 30% too narrow, by our tests."], "values": {"powder_d_pm_per_V": 0.3, "largest_d_with_pump_and_harmonic_polarised_alike_pm_per_V": 0.67, "light_polarised_for_that_d": "along c", "d_pm_per_V": {"d33": -0.67, "d22": -0.2, "d31": 0.09}, "refractive_indices_for_light_polarised": {"across c": 1.842, "along c": 1.789}, "miller_ratio_pm_per_V": 0.024}, "structure": {"cell": {"a": 3.319, "c": 40.596}, "sites": [["Mg", "3a", 0, 0, 0], ["Mg", "3a", 0, 0, 0.1208], ["Mg", "3a", 0, 0, 0.5169], ["In", "3a", 0, 0, 0.2584], ["Ga", "3a", 0, 0, 0.3941], ["O", "3a", 0, 0, 0.0612], ["O", "3a", 0, 0, 0.1692], ["O", "3a", 0, 0, 0.3467], ["O", "3a", 0, 0, 0.4418], ["O", "3a", 0, 0, 0.5654], ["O", "3a", 0, 0, 0.9519]], "relaxed_in": "r²SCAN", "starting_structure": "a calculated one, made by putting other elements into a structure from the Materials Project or the Crystallography Open Database and relaxing it with the learned potential PET-OMat"}, "ground_state": {"method": "r²SCAN", "program": "dft", "energy_above_hull_meV_per_atom": 52, "magnetic_order": "none"}, "run_times": {"this_property": ["r²SCAN DFPT Raman tensors and χ⁽²⁾ with their ground state (11 atoms, 100 k-points, further k-points of its own for the field's response): 49 s on 16 vCPUs (AMD EPYC)."]}}